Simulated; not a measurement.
{"formula": "CeNi2Al3", "space_group": "P6/mmm", "property": "the elastic constants, and the bulk, shear and Young's moduli, in a hybrid", "method": {"name": "small strains in a hybrid, starting from the crystal as relaxed in HSEsol", "program": "dft", "run_in": "HSEsol", "as_run": ["There are no reliable elastic constants in HSEsol. The change in r²SCAN's energies between the two k-meshes doesn't fit a stress that is linear in the strain, so it can't correct for the coarse k-mesh."], "in_general": "The crystal is strained slightly along each independent direction, in the hybrid that relaxed it and its own magnetic order. Each cell's atoms are relaxed on a coarse k-mesh, and r²SCAN's change of stress on a fine one corrects for that, except in a magnetic or correlated insulator, or where a strain nearly closes r²SCAN's gap. The moduli are Hill's means at 0 K. The DFT code relaxes the crystal and each strained cell's atoms, and gives the stresses. Our own scripts combine them and fit the constants."}, "caution": "Some of these results are doubtful; see the notes after them.", "structure": {"cell": {"a": 5.304, "c": 3.978}, "sites": [["Ce", "1a", 0, 0, 0], ["Ni", "2c", "1/3", "2/3", 0], ["Al", "3g", 0.5, 0, 0.5]], "relaxed_in": "HSEsol", "starting_structure": "a calculated one from the Materials Project"}, "values": {"bulk_modulus_in_GPa": null, "shear_modulus_in_GPa": null, "Young's_modulus_in_GPa": null}, "notes_on_the_results": {"notes": ["There are no reliable elastic constants in HSEsol. The change in r²SCAN's energies between the two k-meshes doesn't fit a stress that is linear in the strain, so it can't correct for the coarse k-mesh.", "A linear fit to the stresses all the same gives, in GPa, C₁₁ = 195, C₁₂ = 64.6, C₁₃ = 78.1, C₃₃ = 222, C₄₄ = 75.5 (atoms relaxed under strains of about 2%, x along a and y in the plane of a and b, averaged over magnetic domains). Hill's mean of those gives a bulk modulus of 117 GPa and a shear modulus of 69.1 GPa. These numbers may be far off, and don't count as results."]}, "run_times": {"this_calculation": ["r²SCAN relaxation in a fixed cell for the elastic constants, 14 runs (12 atoms, 1,155 k-points, spin-polarised, 3 steps): 1.7 to 5.4 min each on 16 vCPUs, summing to 50 min.", "r²SCAN relaxation in a fixed cell for the elastic constants, with its SCF unconverged (12 atoms, 1,155 k-points, spin-polarised): 6.5 min on 16 vCPUs (Intel Xeon).", "HSEsol relaxation in a fixed cell for the elastic constants, 7 runs (12 atoms, 64 k-points, spin-polarised): from 4.2 min (3 steps) to 15 min (4 steps) on 16 vCPUs (AMD EPYC), summing to 64 min.", "r²SCAN single point for the elastic constants, 26 runs (12 atoms, spin-polarised): from 27 s (64 k-points) to 2.5 min (108 k-points) on 4 vCPUs (AMD EPYC), summing to 28 min.", "r²SCAN single point for the elastic constants, 14 runs (12 atoms, 1,155 k-points, spin-polarised): 43 s to 5.0 min each on 16 vCPUs, summing to 33 min.", "r²SCAN single point for the elastic constants, with its SCF unconverged (12 atoms, 1,155 k-points, spin-polarised): 2.4 min on 16 vCPUs (AMD EPYC).", "HSEsol single point for the elastic constants, 6 runs (12 atoms, 108 k-points, spin-polarised): 7.9 to 21 min each on 16 vCPUs, summing to 78 min.", "Together these used 64 vCPU-hours."]}}